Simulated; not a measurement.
{"reaction": "Cu(hfac)2 + H2 → CuH(hfac) + Hhfac", "what": "Exchange of hfac in bis(hexafluoroacetylacetonato)copper with H2, in the gas", "ligands": {"hfac": "hexafluoroacetylacetonato"}, "about": "Each species is calculated as one uncharged molecule in vacuum, in its lowest form found, whatever its form in a real solid, liquid or vapour. Molecules are chosen to fill series, and some have never been made.", "series": ["Exchange of X in CuX2 with H2, in the gas", "Exchange of hfac in Cu(hfac)2 with a co-reactant, in the gas"], "method": {"program": "The DFT code, in Gaussian basis sets, with all electrons and scalar relativity (X2C).", "structures": "Shapes, conformers and spins were searched with the learned potential OrbMol-v2. The lowest few of each spin were then relaxed in PBE0-D3(BJ), which also gave the harmonic vibrations. That used x2c-TZVPPall on C and H, and the energies' basis on other atoms.", "energies": "Single points on those structures, each with a search for lower electronic states, in x2c-TZVPPall (quadruple zeta from K on) with added diffuse functions, and with no counterpoise correction. Open shells are unrestricted, and so is a singlet where that lowers it. Each species has the spin that is lowest in ωB97M-V, which is the main method. ωB97M(2) is a double hybrid. Its second-order term can fail badly for a partly filled d shell, above all in the first row.", "thermal_terms": "An ideal gas at 1 bar, of rigid rotors with PBE0-D3(BJ)'s unscaled harmonic vibrations. The entropy of modes under about 100 cm⁻¹ is damped by Grimme's formula. Only one conformer counts, so entropies and free energies of floppy molecules are rough. All the methods share these terms, and the spin–orbit shift.", "charges_and_bond_orders": "Intrinsic charges and spin populations come from the DFT code's own form of intrinsic atomic orbitals, and bond orders are Wiberg–Mayer indices in similar orbitals.", "spin_orbit_coupling": "Only degenerate radicals' first-order lowering is counted, from their PBE0 orbitals, or for a free atom from the DFT code's built-in PBE atom."}, "check_against_measurements": "This reaction counts as unchecked, as the check had too few cases like it. On 30 measured exchange enthalpies (nearly all the mean, per ligand, of replacing all of a centre's halides, methyls or hydrides with HF or water), ωB97M-V is off by a mean of 5 kJ/mol (11%), and passes the marks that were set beforehand.", "check_of_the_search": "Of 139 random reactions that were searched again, with 2.5 times the effort and other random starts, 0 of 263 species and 2 of 32 saddles came out over 4 kJ/mol lower. The largest fall in a barrier was 41 kJ/mol (13%). The reaction enthalpies moved by a mean of 0.1 kJ/mol (0.04%). That leaves out 1 whose repeat hadn't ended.", "products_less_reactants": {"enthalpy_at_298_K_kJ_per_mol": {"ωB97M-V": 148.7, "PBE0-D3(BJ)": 145.6, "r²SCAN-D4": 161.3, "ωB97M(2)": 150.1}, "agreement": "The 4 values agree on its sign. They span 16 kJ/mol, or 11% of ωB97M-V's.", "its_parts_kJ_per_mol": {"ωB97M-V electronic energy": 138.7, "spin–orbit shift": 0.0, "PBE0-D3(BJ) zero-point energy": 18.2, "heating to 298 K": -8.1}, "PBE0-D3(BJ)_entropy_at_298_K_J_per_mol_K": 93, "ωB97M-V_Gibbs_energy_at_1_bar_kJ_per_mol": {"298 K": 121, "500 K": 100, "700 K": 79}, "D3(BJ)_dispersion's_part_of_PBE0's_value_kJ_per_mol": 9.2}, "barrier": {"path": "One step, in the reactant's spin, in which one molecule of the co-reactant binds to the centre, and passes a hydrogen to the leaving ligand's donor atom. No other mechanism was searched, and one may be faster. Oxidative addition followed by reductive elimination, a common path on a centre with d electrons to spare, wasn't searched.", "search": "It's the lowest found in 24 tries with the learned potential OrbMol-v2, refined in PBE0-D3(BJ). It was followed downhill to both sides in PBE0-D3(BJ) too.", "check_against_measurements": "This kind of step is unchecked, as the check had no such case. A check on 9 measured activation energies (of β-hydride elimination from alkyls of B, Al and Ga, and of the decay of SiH4, Si2H6 and GeH4) missed its marks, as only 5 gave a saddle in PBE0. With ωB97M-V added for such saddles, 9 of the same cases give one, and ωB97M-V is off by a mean of 10 kJ/mol (6.3%), and most on Si2H6, whose saddle lies under its products. Its changes between like molecules are 83% off, and too few are clear for a verdict.", "notes": ["In enthalpy the saddle lies below the separate products, so parting those takes more than this barrier."], "from_the_separate_reactants_to_the_saddle_without_tunnelling": {"enthalpy_at_298_K_kJ_per_mol": {"ωB97M-V": 131.9, "PBE0-D3(BJ)": 114.1, "r²SCAN-D4": 115.5, "ωB97M(2)": 131.7}, "agreement": "The 4 values agree on its sign. They span 18 kJ/mol, or 13% of ωB97M-V's.", "its_parts_kJ_per_mol": {"ωB97M-V electronic energy": 128.9, "spin–orbit shift": 0.0, "PBE0-D3(BJ) zero-point energy": 9.6, "heating to 298 K": -6.6}, "PBE0-D3(BJ)_entropy_at_298_K_J_per_mol_K": -94, "ωB97M-V_Gibbs_energy_at_1_bar_kJ_per_mol": {"298 K": 160, "500 K": 181, "700 K": 203}, "D3(BJ)_dispersion's_part_of_PBE0's_value_kJ_per_mol": -4.4}, "saddle_in_PBE0-D3(BJ)": {"imaginary_wavenumber_cm⁻¹": 761, "breaking": [{"bond": "H–H", "length_Å": 0.961, "order": 0.51}, {"bond": "Cu–O", "length_Å": 2.96, "order": 0.05}], "forming": [{"bond": "O–H", "length_Å": 1.285, "order": 0.33}, {"bond": "Cu–H", "length_Å": 1.617, "order": 0.27}], "moving_hydrogen's_intrinsic_charge_e": 0.2, "centre's_intrinsic_charge_e": 1.24, "atoms_Å": "Cu 0.000 0.000 0.000; F -1.384 2.840 3.312; C -2.363 2.391 2.530; F -3.219 3.391 2.324; F -3.005 1.421 3.173; C -1.774 1.849 1.216; O -0.960 0.913 1.389; C -2.177 2.413 0.011; C -1.662 1.952 -1.192; C -2.138 2.598 -2.505; F -1.101 3.118 -3.157; F -2.704 1.677 -3.281; F -3.026 3.568 -2.297; O -0.819 1.039 -1.374; H -2.895 3.216 0.011; F 4.990 1.205 0.990; C 4.916 -0.124 0.915; F 5.499 -0.629 2.001; F 5.610 -0.523 -0.146; C 3.439 -0.544 0.772; O 2.941 -0.129 -0.303; C 2.884 -1.295 1.801; C 1.542 -1.640 1.959; C 1.184 -2.563 3.144; F 2.250 -2.959 3.839; F 0.563 -3.650 2.690; F 0.362 -1.929 3.977; O 0.532 -1.311 1.307; H 3.559 -1.625 2.573; H 0.935 -0.676 -1.132; H 1.758 -0.442 -0.694"}}, "rates": {"method": "Transition-state theory for this one path, with no tunnelling or recrossing, for a free precursor molecule in 100 Pa of the co-reactant. It's capped where the step or its reverse would outrun the collisions of hard spheres 5 Å across. Oxidative addition followed by reductive elimination, a common path on a centre with d electrons to spare, wasn't searched. It's the forward rate alone, in the high-pressure limit, so a small molecule at a reactor's pressure can be far slower, and a surface far faster. The rates aren't checked against measurements, and an error of 10 kJ/mol changes one 8-fold at 300 °C. The methods share their entropies, whose error can be tenfold too, and isn't in the spread.", "200 °C": {"log10_of_the_rate_per_s": {"ωB97M-V": -9.7, "PBE0-D3(BJ)": -7.7, "r²SCAN-D4": -7.8, "ωB97M(2)": -9.6}, "spread_across_methods_in_powers_of_ten": 2.0, "in_ωB97M-V": {"set_by": "the saddle", "ΔH_kJ_per_mol": 129, "log10_of_the_prefactor_of_exp(−ΔH/RT)_per_s": 4.6}}, "300 °C": {"log10_of_the_rate_per_s": {"ωB97M-V": -7.1, "PBE0-D3(BJ)": -5.5, "r²SCAN-D4": -5.6, "ωB97M(2)": -7.1}, "spread_across_methods_in_powers_of_ten": 1.6, "in_ωB97M-V": {"set_by": "the saddle", "ΔH_kJ_per_mol": 128, "log10_of_the_prefactor_of_exp(−ΔH/RT)_per_s": 4.5}}, "400 °C": {"log10_of_the_rate_per_s": {"ωB97M-V": -5.4, "PBE0-D3(BJ)": -4.0, "r²SCAN-D4": -4.1, "ωB97M(2)": -5.3}, "spread_across_methods_in_powers_of_ten": 1.4, "in_ωB97M-V": {"set_by": "the saddle", "ΔH_kJ_per_mol": 127, "log10_of_the_prefactor_of_exp(−ΔH/RT)_per_s": 4.5}}}, "species": [{"species": "Cu(hfac)2", "name": "bis(hexafluoroacetylacetonato)copper", "formula": "C10H2CuF12O4", "spin": "doublet", "⟨S²⟩_in_ωB97M-V": 0.752, "starts_relaxed": {"by the learned potential": 32, "by DFT, until clearly higher": 3}, "in_PBE0-D3(BJ)": {"bonds_to_the_centre": [{"ligand": "hfac", "count": 2, "binds": "by 2 of its 2 possible donor atoms", "distances_Å": {"Cu–O": [1.911, 1.911]}, "sum_of_those_bonds'_orders": 0.57, "ligand's_intrinsic_charge_e": -0.65}], "angles_degrees": {"O–Cu–O": [88, 92, 180]}, "centre's_charge_e": {"intrinsic": 1.3, "Bader": 1.28}, "centre's_intrinsic_spin_population": 0.69, "dipole_moment_D": 0.0, "highest_filled_level_eV": -8.12, "orbital_gap_eV": 4.75, "zero_point_energy_kJ_per_mol": 356.3, "entropy_at_298_K_J_per_mol_K": 715, "strongest_harmonic_infrared_bands_[cm⁻¹,km/mol]": [[1210, 984], [1241, 1064], [1278, 992], [1544, 457], [1695, 914]], "atoms_Å": "Cu 0.000 0.000 0.000; F -4.083 0.691 1.952; C -4.118 0.530 0.632; F -5.036 1.362 0.139; F -4.506 -0.715 0.370; C -2.723 0.782 0.035; O -1.848 0.007 0.487; C -2.563 1.794 -0.903; C -1.314 2.043 -1.458; C -1.168 3.169 -2.495; F -0.293 4.074 -2.063; F -0.723 2.670 -3.646; F -2.323 3.790 -2.732; O -0.235 1.451 -1.221; H -3.410 2.387 -1.202; F 0.293 -4.092 2.025; C 1.162 -3.189 2.472; F 2.317 -3.809 2.710; F 0.708 -2.704 3.625; C 1.311 -2.052 1.448; O 0.232 -1.460 1.210; C 2.563 -1.794 0.903; C 2.726 -0.773 -0.025; C 4.124 -0.511 -0.609; F 5.040 -1.346 -0.119; F 4.507 0.732 -0.328; F 4.098 -0.655 -1.931; O 1.851 0.003 -0.475; H 3.410 -2.388 1.201"}}, {"species": "H2", "name": "hydrogen", "formula": "H2", "smiles": "[H][H]", "spin": "singlet"}, {"species": "CuH(hfac)", "name": "(hexafluoroacetylacetonato)hydridocopper", "formula": "C5H2CuF6O2", "spin": "doublet", "⟨S²⟩_in_ωB97M-V": 0.753, "starts_relaxed": {"by the learned potential": 24, "by DFT, until clearly higher": 3}, "in_PBE0-D3(BJ)": {"bonds_to_the_centre": [{"ligand": "H", "count": 1, "distances_Å": {"Cu–H": 1.48}, "bond_order": 0.74, "relaxed_force_constant_N_per_m": 230, "ligand's_intrinsic_charge_e": -0.36}, {"ligand": "hfac", "count": 1, "binds": "by 2 of its 2 possible donor atoms", "distances_Å": {"Cu–O": [1.893, 1.929]}, "sum_of_those_bonds'_orders": 0.5, "ligand's_intrinsic_charge_e": -0.69}], "angles_degrees": {"H–Cu–O": [101, 164], "O–Cu–O": [95]}, "centre's_charge_e": {"intrinsic": 1.04, "Bader": 0.93}, "centre's_intrinsic_spin_population": 0.69, "dipole_moment_D": 0.93, "highest_filled_level_eV": -8.19, "orbital_gap_eV": 4.15, "zero_point_energy_kJ_per_mol": 195.9, "entropy_at_298_K_J_per_mol_K": 491, "strongest_harmonic_infrared_bands_[cm⁻¹,km/mol]": [[1206, 508], [1243, 485], [1278, 483], [1523, 285], [1695, 368]], "atoms_Å": "Cu 0.000 0.000 0.000; H -0.867 -0.096 1.195; F 1.407 4.539 -2.119; C 0.710 3.981 -1.128; F 1.200 4.432 0.024; F -0.553 4.385 -1.235; C 0.774 2.443 -1.159; O 0.117 1.911 -0.235; C 1.520 1.827 -2.162; C 1.620 0.445 -2.246; C 2.458 -0.176 -3.375; F 1.692 -0.963 -4.128; F 3.437 -0.915 -2.858; F 3.007 0.745 -4.166; O 1.095 -0.409 -1.489; H 2.031 2.437 -2.887"}}, {"species": "Hhfac", "name": "hexafluoroacetylacetone (enol)", "formula": "C5H2F6O2", "smiles": "O=C(/C=C(\\O)C(F)(F)F)C(F)(F)F", "spin": "singlet"}], "run_times": ["search over shapes, conformers and spins, with the learned potential OrbMol-v2, 4 runs (2 to 29 atoms): 10 to 152 s each on 4 vCPUs (AMD EPYC, Intel Xeon).", "PBE0-D3(BJ) relaxations and vibrations, in the DFT code (29 atoms): 4,206 s on 16 vCPUs (AMD EPYC).", "single points in four functionals, with PBE0's charges and bond orders, in the DFT code, 2 runs (29 to 31 atoms): 487 to 547 s each on 16 vCPUs (AMD EPYC).", "PBE0-D3(BJ) relaxations and vibrations, in the DFT code (2 atoms): 3 s on 4 vCPUs (AMD EPYC).", "single points in four functionals, with PBE0's charges and bond orders, in the DFT code (2 atoms): 10 s on 4 vCPUs (AMD EPYC).", "PBE0-D3(BJ) relaxations and vibrations, in the DFT code, 2 runs (15 to 16 atoms): 81 to 941 s each on 8 vCPUs (AMD EPYC).", "single points in four functionals, with PBE0's charges and bond orders, in the DFT code, 2 runs (15 to 16 atoms): 58 to 330 s each on 8 vCPUs (AMD EPYC).", "search for the saddle point, with the learned potential OrbMol-v2 (31 atoms): 621 s on 4 vCPUs (AMD EPYC).", "PBE0-D3(BJ) saddle search and vibrations, in the DFT code (31 atoms): 7,122 s on 16 vCPUs (AMD EPYC)."]}